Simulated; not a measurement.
{"formula": "MnPd4Al3", "space_group": "R-3m", "property": "magnetic moments under pressure", "method": {"name": "r²SCAN, from cells of slightly less and more volume with the shape and atoms relaxed, at 0 K", "program": "dft", "known_error": "In our tests of r²SCAN on three strongly magnetic metals, the net moment's fall with pressure was within 12% of the measured one in two of them, but three times too small in YFe₂, and in 29 crystals whose d ln m/d ln V was 1 or more, another meta-GGA found no magnetic order in half, and typically differed by a factor of two in the rest."}, "notes": ["The remaining notes are on the crystal's structure and ground state.", "r²SCAN can give a metal moments that are too large, or that the real one lacks, and can choose the wrong order."], "values": {"log_moment_slope_with_log_volume": 0.27, "hydrostatic_bulk_modulus_GPa": 160}, "structure": {"cell": {"a": 4.334, "c": 21.242}, "sites": [["Mn", "3a", 0, 0, 0], ["Pd", "6c", 0, 0, 0.1278], ["Pd", "6c", 0, 0, 0.3782], ["Al", "3b", 0, 0, 0.5], ["Al", "6c", 0, 0, 0.2516]], "relaxed_in": "r²SCAN", "starting_structure": "a calculated one from the Alexandria database"}, "ground_state": {"method": "r²SCAN", "program": "dft", "energy_above_hull_meV_per_atom": 19, "magnetic_order": "ferromagnetic"}, "notes_on_the_results": {"notes": ["With 2% less and more volume (steps of 0.02 in ln V), and the shape and atoms relaxed, in the same magnetic order, the pressure changes by +3.36 and −3.05 GPa, which is a bulk modulus of 160 GPa. Each 1% of volume changes a by 0.33% and c by 0.35%.", "The integral of the spin density's size, which is 0.60 μB per atom, changes by −0.54% when squeezed and by +0.52% when stretched, so d ln m/d ln V is 0.27. The net moment changes by −0.024 and +0.023 μB per formula unit."]}, "run_times": {"this_property": ["r²SCAN relaxation in a fixed cell, 5 runs (8 atoms, 864 k-points, spin-polarised): from 13 s (1 step) to 25 s (4 steps) on 16 vCPUs (AMD EPYC), summing to 97 s."]}}